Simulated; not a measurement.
{"formula": "ZrTaNb4", "space_group": "C2/m", "property": "orbital make-up of the electronic states", "method": {"name": "r²SCAN, with Löwdin's projections of the states", "program": "our DFT code", "known_error": "In our tests on 61 crystals, our DFT code and VASP agreed within 0.05 eV on a centre and 1 point on a share nine times in ten, but another choice of orbitals often changes a share by 10 to 60% of itself, and typically moves a centre by 0.1 eV, or by 0.3 for an early metal's d and 0.7 for a metal's p."}, "notes": ["Our DFT code projects the states on free atoms' orbitals, made orthogonal by Löwdin's method, and our own script averages over energy, so counts and shares are approximate.", "A shell's centre is the mean energy of the middle 80% of its filled states, over all its element's atoms, and its marks are the means around their 10% and 90% points. Its count includes its share of the bonds, so a formally empty shell has one too.", "Energies are from the Fermi level, and states are counted down to −17 eV. A shell may have gaps between its marks, so its centre is a mean and needn't be a level. Weight in a distant band can pull a mark far out, and the centre too.", "Densities of states are of both spins, and are converged to about 5%, except beside narrow peaks and in dips. Those at the Fermi level are averaged over about 0.1 eV, so beside a steep edge they take in its tail.", "The rest of the states lies in shells that aren't named, such as most elements' outer s, or in no orbital, as between the atoms. Most metals' empty p shells aren't projected on, so their neighbours' counts and shares take in part of that weight.", "These states are calculated without spin–orbit coupling, which would split Ta 5d."], "values": {"filled_shells": {"Zr 4d": {"electrons_per_atom": 3.1, "centre_eV": -1.53, "lower_mark_eV": -3.2, "upper_mark_eV": -0.2}, "Ta 5d": {"electrons_per_atom": 3.9, "centre_eV": -1.65, "lower_mark_eV": -3.2, "upper_mark_eV": -0.3}, "Nb 4d": {"electrons_per_atom": 4.3, "centre_eV": -1.61, "lower_mark_eV": -3.2, "upper_mark_eV": -0.3}}, "states_at_the_fermi_level_per_eV_per_atom": 1.57, "mean_states_per_eV_per_atom_in_ranges_from_the_fermi_level": {"−1.5 to 0 eV": 1.54, "−0.3 to 0 eV": 1.65, "0 to 0.3 eV": 1.31, "0 to 1.5 eV": 0.72}, "shares_at_the_fermi_level_percent": {"Nb 4d": 56, "Zr 4d": 15, "Ta 5d": 13, "the rest": 15}, "states_at_the_fermi_level_per_eV_per_atom_of_its_element": {"Zr 4d": 1.45, "Ta 5d": 1.23, "Nb 4d": 1.33}}, "structure": {"cell": {"a": 10.607, "b": 3.332, "c": 6.738, "beta": 109.04}, "sites": [["Zr", "2a", 0, 0, 0], ["Ta", "2c", 0, 0, 0.5], ["Nb", "4i", 0.3261, 0, 0.6541], ["Nb", "4i", 0.3267, 0, 0.1711]], "relaxed_in": "r²SCAN", "starting_structure": "a calculated one from the Alexandria database"}, "ground_state": {"method": "r²SCAN", "program": "our DFT code", "energy_above_hull_meV_per_atom": 54, "magnetic_order": "none"}, "notes_on_the_results": {"notes": ["Within 1.5 eV of the Fermi level the density of states, per eV and atom and averaged over about 0.1 eV, is highest (2.10) at −1.40 eV. It stays above half of that from −1.63 to +0.38 eV, which reaches beyond those 1.5 eV. Within 1.5 eV of the Fermi level it is lowest (0.37) at +1.05 eV.", "The remaining notes are on the crystal's structure and ground state.", "The crystal's relaxation began in space group P-1 with 6 atoms in the primitive cell, and ended within 0.03 Å of the higher symmetry of space group C2/m."]}, "run_times": {"this_property": ["Our DFT code, r²SCAN single point with density of states (6 atoms, 462 k-points, 3,003-point k-mesh for the density of states): 38 s on 16 vCPUs (AMD EPYC)."]}}